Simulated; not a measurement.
{"material": "Im-3m Fe(111) on P6₃/mmc Cd(0001)", "family": "joints between two conductors", "design": {"substrate": "Cd", "film": "Fe", "fit": 1}, "method": "One abrupt interface between two stoichiometric slabs in vacuum, at 0 K, with the film strained to the substrate. Indices are on the axes of each space group's standard setting. Each crystal was relaxed beforehand in r²SCAN+rVV10 in VASP. The learned potential PET-MAD ranked its faces and endings, and with D3 chose the arrangement, and but for magnetic metals and some other magnets set the film's thinning and inner displacements and each slab's far face, which DFT holds as they are. r²SCAN+rVV10 in our DFT code (PAW, 480 eV, dipole correction) relaxed up to 6 Å on each side of the interface, and the same atoms of each slab alone, for up to three pairs of endings. The values are those of the pair with the highest work of separation less the cost of its two cuts, which is the potential's less what the bare slabs gain in DFT.", "check_against_measurements": {"summary": "The works were compared with published values for 30 pairs. The 6 pairs of solid elements, whose values rest on estimated surface energies, were 0.27 J/m² off (root mean square), but the 24 of a metal on a carbide, nitride or boride, mostly measured as liquid drops and then raised by 28% (the median by which the solid metals' calculated surface energies exceed their liquids' measured surface tensions), were 1.3 J/m² too high on average, and their differences hardly beat predicting none (1.15 against 1.26 J/m²). The work functions of 41 faces, nearly all of elements, were 0.31 eV off, and 0.11 eV too low on average. Works between other compounds, and the distance, are unchecked. About a fifth of the library was added after this comparison: most of its magnets, ordered alloys and semimetals, every crystal of over 24 atoms, and those with Pr, Nd or a noble gas.", "properties": {"work of separation": {"bar": "missed, with an error in a change of 1.18 J/m², against a bar of 0.45 and 1.44 for predicting no change", "least_change_taken_as_resolved": "1.45 J/m²"}, "contact potential": {"bar": "missed, with an error in a change of 0.41 eV, against a bar of 0.30 and 0.82 for predicting no change", "least_change_taken_as_resolved": "0.45 eV"}}}, "warnings": ["Nothing tests how far the two crystals would react in time, or whether this interface could be grown. Other faces, endings or oxygen contents can give very different values."], "caution": "Some of these results are doubtful; see the notes after them.", "substrate": {"formula": "Cd", "space_group": "P6_3/mmc", "lattice_lengths_A": [2.981, 2.981, 5.549], "face": "(0001)", "cells_in_the_ending": 1, "outer_planes_before_relaxing": "Cd, Cd at 2.8 Å", "bare_work_function_eV": 3.81}, "film": {"formula": "Fe", "space_group": "Im-3m", "lattice_lengths_A": [2.855, 2.855, 2.855], "face": "(111)", "cells_in_the_ending": 1, "outer_planes_before_relaxing": "Fe, Fe at 0.8 Å, Fe at 1.6 Å, Fe at 2.5 Å", "note": "The lattice lengths are the unstrained crystal's, and the bare levels the strained film's.", "bare_work_function_eV": 3.84}, "fit": "4 cells of Fe(111) on 7 of Cd(0001), with [01-1] along [5-4-10], in 53.9 Å² and 91 atoms; the film is strained by −2.3% and −2.3% in the plane and +2.6% along its normal", "values": {"work_of_separation_J_per_m2": 2.33, "shortest_distance_across_A": 2.65, "contact_potential_eV": 0.03}, "standard_errors": {}, "definitions": {"work_of_separation_J_per_m2": "The energy to part the interface into two relaxed slabs, with the film still strained.", "shortest_distance_across_A": "The shortest distance between an atom of the substrate and one of the film.", "contact_potential_eV": "The film's work function less the substrate's, on the bare faces that join."}, "search": ["the learned potential PET-MAD, with D3's dispersion, relaxed 32 placings, and has a work of separation of 2.51 J/m² for this one", "Cd ends, before relaxing and in one cell of its face, in Cd, Cd at 2.8 Å", "the potential has no spin, and was given Cr in place of Fe", "in the search, ferromagnetic Fe kept its bulk's structure throughout"], "other_endings": [], "bonding": "shortest distance across 2.65 Å (Fe–Cd, the film's atom first); contacts within 1.17 times their covalent radii and 0.7 Å of both atoms' shortest: Fe–Cd 52.0 per nm² at 2.65–3.19 Å", "structure": {"cell_A": [[-1.49, 7.745, 0.0], [-5.962, -5.163, 0.0], [0.0, 0.0, 38.4]], "symbols": "Cd Cd Cd Cd Cd Cd Cd Cd Cd Cd Cd Cd Cd Cd Cd Cd Cd Cd Cd Cd Cd Cd Cd Cd Cd Cd Cd Cd Cd Cd Cd Cd Cd Cd Cd Fe Fe Fe Fe Fe Fe Fe Fe Fe Fe Fe Fe Fe Fe Fe Fe Fe Fe Fe Fe Fe Fe Fe Fe Fe Fe Fe Fe Fe Fe Fe Fe Fe Fe Fe Fe Fe Fe Fe Fe Fe Fe Fe Fe Fe Fe Fe Fe Fe Fe Fe Fe Fe Fe Fe Fe", "substrate_atoms": 35, "positions_from_the_learned_potential_A": [[-2.99, -1.72, 7.17], [-4.47, -0.86, 9.98], [-2.98, -1.72, 12.7], [-4.58, -0.82, 15.21], [-2.99, -1.67, 17.42], [-4.48, 0.86, 7.17], [-5.96, 1.72, 9.98], [-4.47, 0.86, 12.7], [-5.98, 1.73, 15.6], [-4.87, 0.53, 18.23], [-1.5, 0.86, 7.17], [-2.98, 1.72, 9.98], [-1.49, 0.86, 12.7], [-3.0, 1.73, 15.78], [-2.11, 0.9, 18.58], [-2.99, 3.44, 7.17], [-4.47, 4.3, 9.98], [-2.98, 3.44, 12.7], [-4.49, 4.22, 15.22], [-2.63, 3.9, 18.39], [-5.97, 3.44, 7.17], [-5.96, -3.44, 9.98], [-5.96, 3.44, 12.7], [-5.98, -3.44, 15.85], [-5.44, 3.4, 18.25], [-5.97, -1.72, 7.17], [-1.49, 4.3, 9.98], [-5.96, -1.72, 12.7], [-1.51, 4.29, 15.59], [-5.68, -2.14, 18.56], [-1.5, 6.02, 7.17], [-1.49, -0.86, 9.98], [-1.49, 6.02, 12.7], [-1.42, -0.78, 15.2], [-1.69, 6.59, 18.24], [-2.27, 6.54, 31.23], [-6.74, -0.34, 30.39], [-6.0, 1.81, 29.54], [-2.27, 6.54, 28.7], [-6.74, -0.34, 27.85], [-6.0, 1.81, 27.01], [-2.27, 6.54, 26.16], [-6.74, -0.34, 25.32], [-6.0, 1.81, 24.47], [-2.27, 6.54, 23.63], [-6.74, -0.34, 22.78], [-6.0, 1.81, 21.94], [-2.27, 6.54, 21.09], [-6.74, -0.34, 20.25], [-4.51, 0.09, 31.23], [-3.01, -1.63, 30.39], [-2.27, 0.52, 29.54], [-4.51, 0.09, 28.7], [-3.01, -1.63, 27.85], [-2.27, 0.52, 27.01], [-4.51, 0.09, 26.16], [-3.01, -1.63, 25.32], [-2.27, 0.52, 24.47], [-4.51, 0.09, 23.63], [-3.01, -1.63, 22.78], [-2.27, 0.52, 21.94], [-4.51, 0.09, 21.09], [-3.01, -1.63, 20.25], [-1.52, 2.67, 31.23], [-6.0, -4.21, 30.39], [-5.25, -2.06, 29.54], [-1.52, 2.67, 28.7], [-6.0, -4.21, 27.85], [-5.25, -2.06, 27.01], [-1.52, 2.67, 26.16], [-6.0, -4.21, 25.32], [-5.25, -2.06, 24.47], [-1.52, 2.67, 23.63], [-6.0, -4.21, 22.78], [-5.25, -2.06, 21.94], [-1.52, 2.67, 21.09], [-6.0, -4.21, 20.25], [-5.25, 3.96, 31.23], [-3.76, 2.24, 30.39], [-3.01, 4.39, 29.54], [-5.25, 3.96, 28.7], [-3.76, 2.24, 27.85], [-3.01, 4.39, 27.01], [-5.25, 3.96, 26.16], [-3.76, 2.24, 25.32], [-3.01, 4.39, 24.47], [-5.25, 3.96, 23.63], [-3.76, 2.24, 22.78], [-3.01, 4.39, 21.94], [-5.25, 3.96, 21.09], [-3.76, 2.24, 20.25]], "relaxed_positions_A": [[-2.99, -1.72, 7.17], [-4.47, -0.86, 9.98], [-2.98, -1.72, 12.7], [-4.58, -0.84, 15.21], [-3.0, -1.66, 17.44], [-4.48, 0.86, 7.17], [-5.96, 1.72, 9.98], [-4.47, 0.86, 12.7], [-5.97, 1.73, 15.61], [-4.9, 0.55, 18.25], [-1.5, 0.86, 7.17], [-2.98, 1.72, 9.98], [-1.49, 0.86, 12.7], [-2.96, 1.69, 16.08], [-2.16, 0.79, 19.0], [-2.99, 3.44, 7.17], [-4.47, 4.3, 9.98], [-2.98, 3.44, 12.7], [-4.44, 4.2, 15.24], [-2.66, 3.96, 18.8], [-5.97, 3.44, 7.17], [-5.96, -3.44, 9.98], [-5.96, 3.44, 12.7], [-5.96, -3.41, 16.07], [-5.46, 3.4, 18.32], [-5.97, -1.72, 7.17], [-1.49, 4.3, 9.98], [-5.96, -1.72, 12.7], [-1.52, 4.27, 15.76], [-5.6, -2.11, 18.98], [-1.5, 6.02, 7.17], [-1.49, -0.86, 9.98], [-1.49, 6.02, 12.7], [-1.4, -0.76, 15.23], [-1.69, 6.6, 18.26], [-2.27, 6.53, 31.16], [-6.74, -0.35, 30.32], [-5.99, 1.8, 29.47], [-2.27, 6.53, 28.63], [-6.74, -0.35, 27.78], [-5.99, 1.8, 26.94], [-2.27, 6.53, 26.09], [-6.74, -0.35, 25.28], [-5.99, 1.8, 24.43], [-2.27, 6.53, 23.59], [-6.74, -0.35, 22.76], [-5.99, 1.79, 21.86], [-2.35, 6.54, 21.11], [-6.69, -0.13, 20.36], [-4.5, 0.08, 31.16], [-3.01, -1.64, 30.32], [-2.27, 0.51, 29.47], [-4.5, 0.08, 28.63], [-3.01, -1.64, 27.78], [-2.27, 0.51, 26.94], [-4.5, 0.08, 26.09], [-3.01, -1.64, 25.28], [-2.27, 0.51, 24.42], [-4.5, 0.08, 23.58], [-3.01, -1.65, 22.73], [-2.27, 0.54, 21.86], [-4.44, 0.01, 21.05], [-2.99, -1.74, 20.15], [-1.52, 2.66, 31.16], [-5.99, -4.22, 30.32], [-5.25, -2.07, 29.47], [-1.52, 2.66, 28.63], [-5.99, -4.22, 27.78], [-5.25, -2.07, 26.94], [-1.52, 2.66, 26.09], [-6.0, -4.22, 25.28], [-5.25, -2.07, 24.42], [-1.52, 2.67, 23.56], [-6.0, -4.22, 22.77], [-5.28, -2.07, 21.86], [-1.52, 2.66, 21.0], [-5.86, -4.37, 20.38], [-5.25, 3.95, 31.16], [-3.76, 2.23, 30.32], [-3.01, 4.38, 29.47], [-5.25, 3.95, 28.63], [-3.76, 2.23, 27.78], [-3.01, 4.38, 26.94], [-5.25, 3.95, 26.09], [-3.76, 2.23, 25.28], [-3.01, 4.38, 24.42], [-5.25, 3.96, 23.6], [-3.76, 2.23, 22.77], [-2.99, 4.37, 21.83], [-5.24, 4.0, 21.14], [-3.95, 2.23, 20.38]], "largest_force_eV_per_A": 0.067}, "notes_on_the_results": {"warnings": ["In the joined cell, through much of the slab of Cd, some distances between neighbours have changed by about 0.5 Å beyond any strain, so it may no longer have the structure that is named."]}, "run_times": ["structure search with the learned potential PET-MAD and D3 (91 atoms): 100 s on 16 vCPUs (Intel Xeon).", "r²SCAN+rVV10 relaxation of a slab in our DFT code, 3 runs (35 to 91 atoms): 14 to 1,602 s each on 16 vCPUs (AMD EPYC).", "r²SCAN+rVV10 single point of a slab in our DFT code (91 atoms): 2,302 s on 60 vCPUs (Intel Xeon).", "r²SCAN+rVV10 single point of a slab in our DFT code, 2 runs (35 to 56 atoms): 63 to 443 s each on 16 vCPUs (AMD EPYC)."]}